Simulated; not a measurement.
{"material": "amorphous SiO₂/largely crystalline HfO₂ with an oxide layer of 75% Th and 25% Ge", "family": "dipole layers between amorphous silica and largely crystalline hafnia", "design": {"dopant": "Ge", "codopant": "Th", "share": 75}, "added_cations_1e14_per_cm2": {"Ge": 1.81, "Th": 5.44}, "method": "Learned potentials made this structure. NEP89 quenched the two films, and PET-MAD relaxed them, and then, with every mass set to 25 u, melted the middle of the stack at 5000 K, held it at 3200 K for 4.5 ps, cooled it to 1400 K in 9 ps and then to 100 K, and relaxed it. r²SCAN at 500 eV (PAW, Γ point, dipole correction) then relaxed it for up to 12 steps, towards 0.12 eV/Å. Atoms tagged 0 stayed where the potentials put them, and those tagged 2 moved as one body. The undoped stacks' and crystalline oxides' values were calculated beforehand in the DFT code, with the same PAW files. A threshold shift is the vacuum step of a blank, which is the same stack with a layer of HfO₂, less this stack's.", "check_against_measurements": "This method missed its check: for six elements, differences between mean shifts were 0.32 V off, where 0.25 was allowed and predicting no change gives 0.44. That supports a large change's direction, and not its size. The other quantities are unchecked. No measured shift was compared for Ge. No measured shift was compared for Th.", "limits": "There is no silicon channel, gate metal or fixed charge, and the layer was put at the interface by hand. The potentials have no explicit long-range electrostatics. PET-MAD's energies favour large dipoles more than r²SCAN's do, so it probably exaggerates differences between layers. The slab's free faces can set its gap. The melt's height is fixed by an assumed volume for each oxide, which the added thickness mostly repeats.", "note": "This is one small glass. Its step scatters from glass to glass by 0.6 to 1.2 V, depending on the layer, so only the mean of many is a prediction. A state's shares are as the DFT code divides it among the atoms, and another division would give other shares.", "zero_of_the_shifts": "The blank only adds HfO₂ to HfO₂, which should shift nothing, yet its vacuum step lies 0.26 ± 0.05 V from that of the stack with no layer, for an unknown cause. So the zero of these shifts is unsure by about that much, and those from the blank were mostly more negative than the measured ones.", "threshold_shift_of_all_cells_V": {"mean": -0.305, "standard_error": 0.062, "cells": 126, "mean_from_the_stack_with_no_layer": -0.036}, "r2SCAN": {"vacuum_step_hafnia_less_silica_eV": -0.865, "slab_gap_eV": 4.353, "highest_filled_state_shares": {"O": 0.95, "Si": 0.0, "Hf": 0.05, "Th": 0.0, "Ge": 0.0}, "lowest_empty_state_shares": {"O": 0.48, "Si": 0.03, "Hf": 0.29, "Th": 0.16, "Ge": 0.04}, "threshold_shift_V": -0.965, "largest_force_left_eV_per_angstrom": 0.084, "dopants": {"Ge": {"effective_coordination_number": 3.94, "oxygen_bond_angstrom": 1.762, "share_of_its_oxygens_on_Si": 0.25, "share_of_its_oxygens_on_Hf": 0.25}, "Th": {"effective_coordination_number": 5.43, "oxygen_bond_angstrom": 2.342, "share_of_its_oxygens_on_Si": 0.48, "share_of_its_oxygens_on_Hf": 0.37}}, "Si_O_Si_bridges": 38, "oxygens_on_one_Si": 20, "O_O_bonds": 0}, "structure_from_the_learned_potentials": {"cell_angstrom": [10.5, 10.5, 30.0], "elements": "O O Si O O Si O O O O Si Si O Si O O Si Si Si O Si O O O Si Si O O O O Si Si O O O O Si O O O O O Si O Si Si O Si O O O O Si O O O O O O O O Si O Si Si Si O O Si O O O O O Hf O O O O O O Hf Hf Hf Hf O Hf Hf O O O O O O O Hf O Hf O O O O O O Hf O Hf Hf O O Hf O Hf O O O O O Hf Hf Hf O O Hf O O O Hf O O O Hf Hf O O Hf O O O O Hf Hf O O O O O O O Th O Th O O Th Th O Th O Th O Ge O O O O O Ge", "tags": "100111001101111001110010100101000110100000010100001100010110011111110101211221212111122111112222212112211222112221221111111122221112212212112222111111111111111111111111", "positions_angstrom": [[8.551, 4.321, 12.963], [4.109, 6.675, 7.582], [1.584, 4.051, 8.106], [10.206, 5.458, 11.083], [7.49, 5.653, 11.022], [8.106, 4.326, 14.542], [2.352, 7.379, 5.829], [8.678, 5.124, 7.723], [2.877, 1.69, 10.288], [7.29, 1.302, 11.613], [1.629, 8.667, 6.55], [8.826, 5.591, 11.964], [0.807, 9.593, 13.59], [1.814, 8.663, 9.792], [6.696, 9.351, 12.479], [1.655, 8.47, 8.176], [7.398, 9.168, 8.639], [2.756, 6.571, 13.231], [7.724, 10.239, 11.573], [6.894, 1.185, 19.077], [3.836, 0.393, 6.407], [2.869, 3.189, 7.638], [4.184, 5.973, 13.627], [0.127, 3.354, 7.941], [8.763, 8.29, 17.338], [7.943, 5.652, 6.359], [7.91, 9.407, 5.539], [1.754, 7.101, 10.228], [6.96, 10.434, 7.718], [5.281, 0.686, 10.198], [5.672, 6.67, 8.002], [6.789, 10.482, 6.098], [5.194, 10.15, 5.857], [3.194, 9.536, 9.999], [5.804, 0.659, 14.677], [5.534, 3.272, 6.764], [1.279, 5.666, 10.745], [0.074, 8.82, 6.062], [6.182, 8.06, 8.698], [6.534, 6.389, 6.671], [7.602, 4.289, 5.486], [2.514, 9.981, 6.156], [3.943, 3.288, 6.408], [4.716, 1.792, 12.41], [9.007, 8.393, 6.264], [3.708, 2.066, 17.744], [3.984, 0.674, 8.013], [2.973, 6.073, 6.576], [8.116, 2.613, 7.389], [3.692, 1.853, 5.654], [0.856, 1.185, 12.11], [1.699, 4.437, 9.734], [9.042, 3.619, 8.237], [3.614, 4.779, 5.754], [7.008, 1.477, 5.453], [5.903, 3.39, 10.653], [8.846, 6.849, 5.712], [1.22, 3.324, 13.973], [8.927, 6.956, 12.793], [8.65, 8.45, 7.863], [5.913, 5.393, 8.97], [3.76, 0.542, 9.599], [0.704, 9.386, 10.747], [0.308, 10.167, 12.144], [5.813, 1.86, 11.215], [6.881, 4.538, 10.018], [1.692, 6.564, 14.473], [8.268, 3.666, 9.666], [7.038, 2.917, 6.223], [7.847, 9.651, 10.083], [1.665, 5.462, 7.328], [7.029, 5.552, 14.789], [0.542, 5.95, 24.54], [1.764, 7.285, 18.96], [2.819, 3.95, 20.407], [8.183, 7.692, 22.532], [5.462, 0.696, 22.727], [7.551, 2.95, 15.171], [8.227, 2.44, 24.486], [4.292, 9.585, 20.863], [0.537, 2.451, 24.545], [5.576, 10.083, 19.251], [3.262, 7.749, 20.235], [7.035, 5.824, 18.07], [4.809, 8.447, 16.579], [0.535, 9.453, 24.547], [6.935, 4.191, 24.113], [8.211, 7.718, 20.486], [1.157, 8.872, 17.046], [4.947, 2.076, 16.711], [9.223, 2.392, 20.972], [6.736, 6.606, 19.82], [8.183, 4.189, 22.528], [8.227, 9.437, 24.492], [5.462, 4.196, 22.723], [1.685, 7.702, 24.118], [0.212, 0.698, 22.729], [2.636, 0.657, 20.47], [2.933, 7.708, 22.531], [3.998, 2.44, 20.948], [9.572, 7.711, 16.051], [8.183, 0.688, 22.533], [5.462, 7.699, 22.725], [8.984, 9.815, 17.913], [5.041, 5.3, 15.269], [0.21, 7.701, 22.731], [4.347, 2.447, 23.012], [6.933, 7.692, 24.116], [3.096, 1.125, 14.22], [1.528, 2.301, 20.352], [1.683, 0.701, 24.121], [8.232, 5.936, 24.486], [9.598, 2.446, 23.015], [0.699, 4.296, 19.418], [5.786, 2.444, 24.54], [2.978, 9.453, 24.491], [9.502, 4.686, 15.334], [1.128, 0.425, 18.847], [9.38, 4.234, 20.159], [0.536, 9.025, 19.062], [0.786, 2.452, 18.281], [2.35, 1.687, 16.93], [3.755, 6.646, 16.336], [8.542, 0.707, 20.074], [2.934, 4.199, 22.527], [2.983, 5.951, 24.482], [2.98, 2.454, 24.489], [9.6, 5.945, 23.014], [3.714, 5.845, 20.734], [7.253, 7.649, 17.091], [7.146, 9.438, 20.29], [9.596, 9.448, 23.018], [6.932, 0.691, 24.118], [3.935, 0.853, 18.84], [5.79, 5.945, 24.537], [4.35, 5.948, 23.009], [9.42, 6.063, 20.938], [0.212, 4.196, 22.729], [9.399, 1.898, 18.545], [9.626, 9.428, 20.673], [1.688, 4.199, 24.116], [4.346, 9.448, 23.016], [5.785, 9.444, 24.544], [2.933, 0.705, 22.534], [8.318, 4.459, 18.554], [9.351, 7.493, 18.674], [8.426, 10.148, 15.288], [10.362, 1.913, 16.105], [5.599, 4.964, 17.197], [2.47, 2.65, 12.28], [9.164, 10.038, 12.295], [4.522, 9.624, 13.374], [2.173, 5.432, 12.101], [5.978, 9.985, 17.272], [1.409, 6.572, 16.623], [1.328, 0.011, 15.53], [1.84, 9.244, 20.577], [8.023, 8.255, 14.265], [3.47, 9.434, 15.54], [7.648, 1.181, 16.615], [3.296, 3.429, 18.505], [0.314, 3.503, 15.418], [5.734, 8.206, 14.781], [4.373, 3.556, 14.557], [4.48, 8.313, 18.646], [1.108, 4.206, 16.831], [3.088, 8.073, 12.702], [4.609, 1.887, 14.921]]}, "structure_after_r2SCAN": {"cell_angstrom": [10.5, 10.5, 30.0], "elements": "O O Si O O Si O O O O Si Si O Si O O Si Si Si O Si O O O Si Si O O O O Si Si O O O O Si O O O O O Si O Si Si O Si O O O O Si O O O O O O O O Si O Si Si Si O O Si O O O O O Hf O O O O O O Hf Hf Hf Hf O Hf Hf O O O O O O O Hf O Hf O O O O O O Hf O Hf Hf O O Hf O Hf O O O O O Hf Hf Hf O O Hf O O O Hf O O O Hf Hf O O Hf O O O O Hf Hf O O O O O O O Th O Th O O Th Th O Th O Th O Ge O O O O O Ge", "tags": "100111001101111001110010100101000110100000010100001100010110011111110101211221212111122111112222212112211222112221221111111122221112212212112222111111111111111111111111", "positions_angstrom": [[8.728, 4.195, 12.825], [4.109, 6.675, 7.582], [1.584, 4.051, 8.106], [10.245, 5.4, 10.902], [7.518, 5.626, 11.024], [8.25, 4.169, 14.396], [2.352, 7.379, 5.829], [8.678, 5.124, 7.723], [2.964, 1.613, 10.309], [7.389, 1.249, 11.587], [1.629, 8.667, 6.55], [8.924, 5.507, 11.867], [0.97, 9.508, 13.52], [1.898, 8.633, 9.777], [6.856, 9.247, 12.458], [1.655, 8.47, 8.176], [7.398, 9.168, 8.639], [2.858, 6.476, 13.17], [7.846, 10.189, 11.573], [7.144, 1.037, 18.968], [3.836, 0.393, 6.407], [2.869, 3.189, 7.638], [4.27, 5.803, 13.504], [0.127, 3.354, 7.941], [9.03, 8.15, 17.242], [7.943, 5.652, 6.359], [7.91, 9.407, 5.539], [1.824, 7.07, 10.194], [6.96, 10.434, 7.718], [5.372, 0.641, 10.161], [5.672, 6.67, 8.002], [6.789, 10.482, 6.098], [5.194, 10.15, 5.857], [3.313, 9.457, 9.956], [5.97, 0.494, 14.549], [5.534, 3.272, 6.764], [1.332, 5.635, 10.692], [0.074, 8.82, 6.062], [6.182, 8.06, 8.698], [6.534, 6.389, 6.671], [7.602, 4.289, 5.486], [2.514, 9.981, 6.156], [3.943, 3.288, 6.408], [4.856, 1.728, 12.404], [9.007, 8.393, 6.264], [3.951, 1.943, 17.628], [3.984, 0.674, 8.013], [2.973, 6.073, 6.576], [8.116, 2.613, 7.389], [3.692, 1.853, 5.654], [0.955, 1.181, 12.14], [1.782, 4.407, 9.706], [9.042, 3.619, 8.237], [3.614, 4.779, 5.754], [7.008, 1.477, 5.453], [5.94, 3.344, 10.632], [8.846, 6.849, 5.712], [1.404, 3.33, 13.965], [9.122, 6.846, 12.715], [8.65, 8.45, 7.863], [5.913, 5.393, 8.97], [3.839, 0.485, 9.599], [0.826, 9.407, 10.717], [0.437, 10.159, 12.13], [5.917, 1.804, 11.187], [6.885, 4.529, 10.014], [1.835, 6.508, 14.43], [8.269, 3.658, 9.657], [7.038, 2.917, 6.223], [7.905, 9.628, 10.066], [1.665, 5.462, 7.328], [7.206, 5.43, 14.605], [0.853, 5.795, 24.419], [2.036, 7.104, 18.892], [3.126, 3.804, 20.29], [8.493, 7.536, 22.41], [5.773, 0.541, 22.606], [7.672, 2.787, 14.975], [8.538, 2.284, 24.365], [4.591, 9.445, 20.747], [0.848, 2.295, 24.424], [5.847, 9.941, 19.122], [3.554, 7.59, 20.132], [7.291, 5.671, 17.941], [4.981, 8.316, 16.48], [0.846, 9.298, 24.426], [7.246, 4.036, 23.992], [8.473, 7.557, 20.37], [1.388, 8.71, 16.989], [5.16, 1.908, 16.565], [9.533, 2.222, 20.844], [7.006, 6.444, 19.703], [8.493, 4.033, 22.407], [8.538, 9.281, 24.371], [5.772, 4.041, 22.602], [1.995, 7.546, 23.997], [0.523, 0.543, 22.608], [2.93, 0.498, 20.36], [3.243, 7.552, 22.41], [4.299, 2.288, 20.828], [9.814, 7.562, 15.944], [8.493, 0.532, 22.412], [5.772, 7.544, 22.604], [9.219, 9.672, 17.828], [5.227, 5.219, 15.133], [0.521, 7.545, 22.61], [4.657, 2.291, 22.891], [7.244, 7.536, 23.995], [3.25, 1.03, 14.176], [1.846, 2.151, 20.232], [1.993, 0.546, 24.0], [8.542, 5.78, 24.365], [9.909, 2.29, 22.894], [0.94, 4.136, 19.38], [6.096, 2.289, 24.419], [3.289, 9.297, 24.37], [9.603, 4.523, 15.26], [1.365, 0.266, 18.788], [9.609, 4.096, 20.082], [0.816, 8.864, 18.998], [1.011, 2.309, 18.246], [2.545, 1.579, 16.883], [3.946, 6.504, 16.253], [8.81, 0.542, 19.933], [3.244, 4.044, 22.406], [3.294, 5.796, 24.36], [3.291, 2.299, 24.368], [9.911, 5.79, 22.893], [4.027, 5.695, 20.632], [7.524, 7.493, 16.974], [7.421, 9.275, 20.147], [9.907, 9.292, 22.897], [7.242, 0.536, 23.997], [4.194, 0.716, 18.71], [6.1, 5.789, 24.416], [4.661, 5.792, 22.888], [9.707, 5.928, 20.831], [0.523, 4.04, 22.608], [9.63, 1.744, 18.41], [9.901, 9.271, 20.581], [1.998, 4.043, 23.995], [4.656, 9.293, 22.895], [6.096, 9.289, 24.423], [3.244, 0.55, 22.413], [8.598, 4.335, 18.444], [9.635, 7.348, 18.568], [8.614, 9.964, 15.219], [10.512, 1.74, 15.934], [5.857, 4.845, 17.038], [2.606, 2.622, 12.288], [9.301, 10.017, 12.249], [4.67, 9.488, 13.293], [2.19, 5.383, 12.057], [6.222, 9.821, 17.144], [1.614, 6.428, 16.593], [1.519, -0.112, 15.484], [2.144, 9.086, 20.484], [8.179, 8.059, 14.233], [3.652, 9.313, 15.464], [7.847, 1.02, 16.481], [3.623, 3.326, 18.391], [0.433, 3.371, 15.372], [5.867, 7.988, 14.69], [4.564, 3.455, 14.484], [4.73, 8.164, 18.542], [1.222, 4.039, 16.793], [3.224, 7.954, 12.607], [4.82, 1.773, 14.767]]}, "run_times": ["melt and quench of 2 cells with the learned potential PET-MAD, 64 runs (168 atoms): 3,576 to 6,918 s each on 4 vCPUs (AMD EPYC, Intel Xeon).", "r²SCAN relaxation, 127 runs (168 atoms): 183 to 1,219 s each on 16 vCPUs (AMD EPYC, Intel Xeon).", "HSE06 single point, 4 runs (168 atoms): 518 to 1,259 s each on 16 vCPUs (AMD EPYC, Intel Xeon)."]}